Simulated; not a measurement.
{"formula": "Sn5(BF4)F9", "space_group": "P2_1/c", "property": "point defect", "of": {"defect": "Be on B's site"}, "method": {"name": "r²SCAN+rVV10 supercell at one k-point, searched from several starting structures in PBEsol, relaxed in VASP, given its energies by single points in our DFT code, corrected for its size, and set against HSE06's band edges", "program": "VASP 6.6.1 for the supercells' structures, with our DFT code for their energies, our DFT code for the band edges and the permittivity, and pydefect 0.10.1 for the correction", "known_error": "Twenty-four acceptors' levels were 0.26 eV from measured ones on average, and mostly too deep, and localised holes were up to 0.8 eV too deep; formation energies were 0.5 eV off for Schottky and Frenkel pairs, nearly all in halides, and a like calculation of neutral oxygen vacancies was 0.8 eV off. All those tests but the oxygen vacancies' had VASP's energies for the supercells, and not our DFT code's. The cells weren't relaxed again in our DFT code, which would usually change the energies only slightly. A capture's relaxation and emission peak are more sensitive to that."}, "notes": ["Charges from +1 to −1 were calculated, in a supercell of 152 atoms whose images lie 13.8 Å apart. There, at one mean-value k-point, away from Γ, VASP relaxed nine defect structures with PBEsol, and then, with r²SCAN+rVV10, the best at each charge that the defect held. A relaxation stops, often at its first step in the second functional, once it is predicted to gain under 4 meV more in the first or 8 meV in the second, and that gain is counted. One that runs out of steps may have up to 50 meV left. The size correction (after Kumagai and Oba) uses a static permittivity of 10.8 to 17.4 by axis.", "The remaining notes are on the crystal's structure and ground state.", "The gap of a halide in r²SCAN+rVV10 is typically 25 to 35% too narrow, by our tests."], "caution": "Some of these results are doubtful; see the notes after them.", "values": {"host_band_gap_eV": 4.92, "stable_charges": [1, 0, -1], "transition_levels": [{"charges": "+1/0", "above_valence_band_eV": null, "below_conduction_band_eV": null}, {"charges": "0/-1", "above_valence_band_eV": 1.74, "below_conduction_band_eV": 3.18, "kind": "hole localised at the defect"}], "formation_energy_with_fermi_level_at_valence_band_top_eV": {"+1": null, "0": 0.98, "-1": 2.73}, "formation_energy_with_fermi_level_in_mid_gap_eV": 0.26, "growth_for_these_energies": {"favours_the_defect": "most", "chemical_potentials_from_elements_at_0_K_eV": {"Be": -3.81, "B": -2.53}, "in_equilibrium_with": ["solid Sn₃(BF₄)F₅ from the Materials Project", "solid SnF₂ from our own calculations", "solid BeF₂ from the Materials Project", "solid Sn₃F₈ from the Materials Project"]}, "unpaired_electrons": {"+1": null, "0": 1, "-1": 0}, "capture_of_a_carrier": {"charge_before": 0, "captures": "electron", "zero_phonon_line_eV": 3.18, "relaxation_energy_eV": 1.67, "mean_phonon_energy_meV": 50, "huang_rhys_factor": 33.5, "classical_barrier_to_nonradiative_capture_eV": 0.34, "emission_peak_if_radiative_eV": 1.51, "emission_width_at_300_K_eV": 0.79}}, "structure": {"cell": {"a": 13.453, "b": 7.546, "c": 13.801, "beta": 119.36}, "sites": [["Sn", "4e", 0.0517, 0.109, 0.3423], ["Sn", "4e", 0.1251, 0.5961, 0.5054], ["Sn", "4e", 0.2348, 0.084, 0.6811], ["Sn", "4e", 0.2982, 0.6096, 0.8183], ["Sn", "4e", 0.3791, 0.16, 0.9984], ["B", "4e", 0.4237, 0.6989, 0.1328], ["F", "4e", 0.0132, 0.1396, 0.9541], ["F", "4e", 0.078, 0.0908, 0.6834], ["F", "4e", 0.1179, 0.0162, 0.5026], ["F", "4e", 0.1452, 0.6229, 0.8242], ["F", "4e", 0.1934, 0.0307, 0.1639], ["F", "4e", 0.2017, 0.6952, 0.176], ["F", "4e", 0.2266, 0.1545, 0.0014], ["F", "4e", 0.2713, 0.1677, 0.3666], ["F", "4e", 0.3038, 0.5249, 0.3711], ["F", "4e", 0.3645, 0.6373, 0.6088], ["F", "4e", 0.3555, 0.5749, 0.0509], ["F", "4e", 0.445, 0.6388, 0.2362], ["F", "4e", 0.4741, 0.2244, 0.3688]], "relaxed_in": "r²SCAN+rVV10", "starting_structure": "a calculated one from the Materials Project"}, "ground_state": {"method": "r²SCAN+rVV10", "program": "our DFT code", "energy_above_hull_meV_per_atom": 0, "magnetic_order": "none"}, "notes_on_the_results": {"notes": ["Aligned by the mean electrostatic potential, HSE06's valence-band top lies 0.38 eV below r²SCAN+rVV10's, and its conduction-band bottom 0.36 eV above r²SCAN+rVV10's, whose gap is 4.19 eV with the supercell's settings. These values leave out spin–orbit coupling, which narrows the ground state's gap by 0.03 eV. Unless it is said below, a deep level stays put while those edges move, so its depth changes by that edge's shift.", "The formation energies and levels are from single points in our DFT code with r²SCAN+rVV10, at the same k-point, on the structures that VASP relaxed: the perfect cell's and the defect's at charges of +1, 0 and −1, and also as the trapped hole distorts it. The elements' energies are our DFT code's too, as the chemical potentials are. The structures, the spins, the orbitals that decide which states count and the relaxation that follows a capture are VASP's. So are r²SCAN's own gap and band edges above, and the energy by which the perfect crystal traps a carrier, which therefore compares only roughly with the energies here.", "The level (+1/0) isn't settled, since if the localised hole comes out too deep, it comes out too near the valence band. At the level (0/−1) the hole is localised on a single Sn (one with 5 F neighbours). Its energy is taken from the orbital that it empties, in the distorted cell with that orbital filled, since r²SCAN would spread it out, and moves with the valence-band top from r²SCAN to HSE06.", "At a charge of −1, it has 4 F at 1.54 to 1.60 Å, where B had 4 F at 1.39 to 1.42 Å, and lies 0.3 Å off the site. At a charge of +1, it has 4 F at 1.51 to 1.71 Å, where B had 4 F at 1.39 to 1.42 Å, and lies 0.5 Å off the site, and one F atom has moved 2.4 Å off its site. At a charge of 0 the defect has the localised hole. 58% of its orbital is on one Sn, with 21% in all on three F nearby. The Sn's 5 bonds to F, of 2.11 to 2.42 Å, shorten by between 0.10 and 0.26 Å. The Sn moves 0.26 Å relative to those neighbours.", "At a charge of 0 the defect can capture an electron from the conduction-band bottom, which frees 3.18 eV. The atoms then move, by 5.7 amu^½ Å in mass-weighted distance, and give 1.67 eV to phonons, so the emission peaks at 1.51 eV. Of that relaxation, 0.40 eV is the correction for the cell's size, mostly for the ions' polarisation beyond it. The motion and its forces are only those within the cell. By the forces that set off that motion, the phonons' mean energy is 50 meV, and so the Huang–Rhys factor is 33. That makes the band 0.68 eV wide at half its height in the cold, and 0.79 eV at 300 K. The two states' parabolas cross 0.34 eV up, which is the classical barrier to capture without light. Any error in HSE06's gap passes into these energies. Stiff modes rule the phonons' mean energy, so the Huang–Rhys factor is a lower bound. The electron is taken from its band's edge, though by this method it first traps itself in this crystal, by 1.16 eV, which would lower the zero-phonon line by as much. In our tests in GaN, this method's emission peaks were 0.15 to 0.9 eV too low.", "At a charge of +1 at least one starting structure didn't settle, or rearranged the whole cell, and is left out.", "By this method a hole also traps itself in the perfect crystal, by 1.37 eV, so no more than the rest of its depth binds it to the defect.", "F₂ is taken as no richer than at 1000 K and 1 bar, and all else is at 0 K. With the Fermi level near enough to the valence-band top, or less than 2.20 eV below the conduction-band bottom, its energy is below zero, so it would form until it had pushed the Fermi level back.", "The charge 0 came out stable by no more than this method's error, so it may not be stable at all. This Be has no valence electron left to give once the defect's charge is −1, so at +1 the further holes are on the host's atoms. Only the nearest neighbours are listed, so longer bonds may be left out. HSE06 often makes so wide a gap too narrow, by a few tenths of an eV or, in the widest, by over 2 eV, so levels may lie further from one edge or both than is given, and one just inside the true gap may be missed. The edges' error also passes into the formation energies of charged states, and of those with a shallow or localised carrier.", "With two or more holes, this defect may have a lower structure than the search found, since the atoms around it can then bond or move in more ways than were tried. So the values that this is likeliest to change aren't given, and the others are for the structures that were found.", "The remaining notes are on the crystal's structure and ground state.", "The crystal's relaxation moved far from the starting structure."]}, "run_times": {"this_property": ["Our DFT code, r²SCAN single point, 2 runs (76 atoms): 9 s (9 k-points) and 35 s (45 k-points) on 16 vCPUs (AMD EPYC).", "Our DFT code, r²SCAN single point with band energies, 4 runs (76 atoms): from 26 s (24 k-points, bands at 4 k-points) to 70 s (9 k-points, bands at 52 k-points) on 16 vCPUs (AMD EPYC), summing to 3.1 min.", "Our DFT code, HSE06 single point with band energies (76 atoms, 9 k-points, bands at 3 k-points): 11 min on 32 vCPUs (AMD EPYC).", "Our DFT code, r²SCAN DFPT Γ-point phonons, permittivity and Born charges with their ground state (76 atoms, 9 k-points, further k-points of its own for the field's response): 6.0 min on 16 vCPUs (AMD EPYC).", "pydefect, finite-size charge corrections, 19 runs: 2 to 5 s each on 4 vCPUs, summing to 49 s.", "Our DFT code, r²SCAN+rVV10 single point, 4 runs (152 atoms, 1 k-point): from 59 s to 7.4 min (charged cell) on 4 vCPUs (Intel Xeon), summing to 16 min.", "Our DFT code, r²SCAN+rVV10 single point (152 atoms, 1 k-point, spin-polarised): 83 s on 16 vCPUs (Intel Xeon).", "Our DFT code, r²SCAN+rVV10 single point with band energies (76 atoms, 24 k-points, bands at 4 k-points): 4.6 min on 4 vCPUs (Intel Xeon).", "Our DFT code, r²SCAN+rVV10 single point with band energies (76 atoms, 24 k-points, bands at 12 k-points): 95 s on 16 vCPUs (Intel Xeon).", "Its runs, timed or not, include those on the perfect crystal, and any on an element, but not those behind its hull of competing phases."]}}